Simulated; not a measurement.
{"formula": "Ca2MgPt3Ga4", "space_group": "P-4m2", "property": "orbital make-up of the electronic states", "method": {"name": "r²SCAN, with Löwdin's projections of the states", "program": "our DFT code", "known_error": "In our tests on 61 crystals, our DFT code and VASP agreed within 0.05 eV on a centre and 1 point on a share nine times in ten, but another choice of orbitals often changes a share by 10 to 60% of itself, and typically moves a centre by 0.1 eV, or by 0.3 for an early metal's d and 0.7 for a metal's p."}, "notes": ["Our DFT code projects the states on free atoms' orbitals, made orthogonal by Löwdin's method, and our own script averages over energy, so counts and shares are approximate.", "A shell's centre is the mean energy of the middle 80% of its filled states, over all its element's atoms, and its marks are the means around their 10% and 90% points. Its count includes its share of the bonds, so a formally empty shell has one too.", "Energies are from the Fermi level, and states are counted down to −12 eV, or −17 for Ga 4s and Ga 4p. A shell may have gaps between its marks, so its centre is a mean and needn't be a level. Weight in a distant band can pull a mark far out, and the centre too.", "Densities of states are of both spins, and are converged to about 5%, except beside narrow peaks and in dips. Those at the Fermi level are averaged over about 0.1 eV, so beside a steep edge they take in its tail.", "The rest of the states lies in shells that aren't named, such as most elements' outer s, or in no orbital, as between the atoms. Most metals' empty p shells aren't projected on, so their neighbours' counts and shares take in part of that weight.", "The empty d shell of Ca is projected on for the shares, and not for the counts.", "The d shell of Ca is wide enough to take in part of the neighbours' states, so its weight at the Fermi level can be too high.", "These states are calculated without spin–orbit coupling, which would split Pt 5d."], "values": {"filled_shells": {"Pt 5d": {"electrons_per_atom": 9.1, "centre_eV": -3.59, "lower_mark_eV": -5.0, "upper_mark_eV": -2.2}, "Ga 4s": {"electrons_per_atom": 1.3, "centre_eV": -6.71, "lower_mark_eV": -9.2, "upper_mark_eV": -1.6}, "Ga 4p": {"electrons_per_atom": 2.5, "centre_eV": -3.09, "lower_mark_eV": -6.6, "upper_mark_eV": -0.4}}, "states_at_the_fermi_level_per_eV_per_atom": 0.48, "mean_states_per_eV_per_atom_in_ranges_from_the_fermi_level": {"−1.5 to 0 eV": 0.4, "−0.3 to 0 eV": 0.49, "0 to 0.3 eV": 0.47, "0 to 1.5 eV": 0.41}, "shares_at_the_fermi_level_percent": {"Ga 4p": 50, "Pt 5d": 18, "Ca 3d": 18, "Ga 4s": 4, "the rest": 10}, "states_at_the_fermi_level_per_eV_per_atom_of_its_element": {"Ca 3d": 0.42, "Pt 5d": 0.29, "Ga 4s": 0.052, "Ga 4p": 0.6}}, "structure": {"cell": {"a": 4.158, "c": 11.107}, "sites": [["Ca", "2g", 0, 0.5, 0.2601], ["Mg", "1a", 0, 0, 0], ["Pt", "1b", 0.5, 0.5, 0], ["Pt", "2g", 0, 0.5, 0.6312], ["Ga", "1c", 0.5, 0.5, 0.5], ["Ga", "1d", 0, 0, 0.5], ["Ga", "2g", 0, 0.5, 0.8542]], "relaxed_in": "r²SCAN", "starting_structure": "a calculated one from the Alexandria database"}, "ground_state": {"method": "r²SCAN", "program": "our DFT code", "energy_above_hull_meV_per_atom": 54, "magnetic_order": "none"}, "notes_on_the_results": {"notes": ["Within 1.5 eV of the Fermi level the density of states, per eV and atom and averaged over about 0.1 eV, is highest (0.49) at −0.20 eV. Within 1.5 eV of the Fermi level it is lowest (0.28) at the upper end of that range."]}, "run_times": {"this_property": ["Our DFT code, r²SCAN single point with density of states, 2 runs (10 atoms, 324 k-points, 1,536-point k-mesh for the density of states): 20 to 31 s each on 16 vCPUs (AMD EPYC).", "Of these, the runs added for the analysis of the shells (methods run: r²SCAN) used 5.3 vCPU-minutes.", "Of these, the runs added for the analysis of the Fermi level (methods run: r²SCAN) used 8.3 vCPU-minutes.", "A calculation may also rest on runs that weren't added for it."]}}